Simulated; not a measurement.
{"formula": "Mg2ZnP2", "space_group": "P3m1", "property": "doping limits", "method": {"name": "r²SCAN supercells of the charged native defects, at one k-point, corrected for their size, and set against HSE06's band edges", "program": "VASP 6.6.1, with our DFT code for the band edges and the permittivity, and pydefect 0.10.1 for the correction", "known_error": "Where two crystals' limits differed by 0.75 eV or more, the one with the lower value had reached the higher measured carrier density in 26 of 26 p-type pairs, mostly against three oxides, and 36 of 47 n-type ones, and in wide gaps the limits can be too hopeful by 0.7 eV or more."}, "notes": ["The limits are from vacancies of Mg, Zn and P; interstitial Mg, Zn and P; the antisites P on Mg, P on Zn, Mg on P and Zn on P. Net charges are in brackets, with any spin. With its electrons paired, each is taken at its usual charges, or, if it has none, at growing charges of both signs, up to one that is too great for it, and beyond 4 only as far as its ions' full charges lead. Unpaired electrons are tried where one of those states has a level for them. A listed state needn't be the defect's stable one anywhere in the gap, and at a high charge may include carriers that the host traps beside it. The supercell has 50 atoms, and its images lie 9.6 Å apart. There, at one mean-value k-point, away from Γ, VASP relaxed 98 defect structures with PBEsol, and then, with r²SCAN, each defect's best at each charge that it held. A relaxation stops, often at its first step in the second functional, once it is predicted to gain under 4 meV more in the first or 8 meV in the second, and that gain is counted. One that runs out of steps may have up to 50 meV left. The size correction (after Kumagai and Oba) uses a static permittivity of 22 to 26 by axis.", "A limit is the Fermi level at which the first of these native defects costs nothing, and says nothing of whether a dopant dissolves or is shallow.", "The remaining notes are on the crystal's structure and ground state.", "The gap in r²SCAN is typically 20 to 30% too narrow, by our tests."], "structure": {"cell": {"a": 4.015, "c": 6.551}, "sites": [["Mg", "1a", 0, 0, 0], ["Mg", "1b", "1/3", "2/3", 0.3596], ["Zn", "1c", "2/3", "1/3", 0.7272], ["P", "1a", 0, 0, 0.6099], ["P", "1c", "2/3", "1/3", 0.1335]], "relaxed_in": "r²SCAN", "starting_structure": "a calculated one from the Materials Project"}, "values": {"host_band_gap_eV": 1.65, "p_type_limit_above_valence_band_eV": -0.12, "n_type_limit_below_conduction_band_eV": 0.4, "growth_for_these_limits": "the best for each doping"}, "ground_state": {"method": "r²SCAN", "program": "our DFT code", "energy_above_hull_meV_per_atom": 15, "magnetic_order": "none"}, "notes_on_the_results": {"notes": ["Aligned by the mean electrostatic potential, HSE06's valence-band top lies 0.27 eV below r²SCAN's, and its conduction-band bottom 0.02 eV above r²SCAN's, whose gap is 1.36 eV with the supercell's settings. The chemical potentials are bounded by the crystal's competing phases, calculated in our DFT code with r²SCAN at 0 K. Any lower form of its own formula is ignored. These energies put the crystal 15 meV per atom above its competing phases of other formulas, which is within the functional's error, so it is taken as level with them, which narrows the chemical potentials' range or fixes them.", "p-type limit: −0.12 eV, counted from the valence-band top into the gap, and so inside the band. Only with the Fermi level there would interstitial Zn (2+) and P on Mg (3+) cost nothing. By HSE06's edges that is too near the edge to tell whether p-type doping is hindered. This is with chemical potentials, counted from the elements at 0 K, of −1.05 eV for Mg, −0.21 eV for Zn and −0.48 eV for P, in equilibrium with solid Mg₃P₂ from the Materials Project and solid MgZn₂P₂ (structure by analogy). The limit depends on how stable solid MgZn₂P₂ really is, for which only a predicted structure was used.", "In that growth, with the Fermi level at the valence-band top, the formation energies, in the order in which the donors would pin it, are 0.24 eV for interstitial Zn (2+), 0.37 eV for P on Mg (3+), 0.98 eV for Zn on P (3+), 0.66 eV for interstitial Mg (2+), 1.19 eV for the P vacancy (3+), 1.21 eV for P on Zn (3+), 1.02 eV for P on Mg (2+, spin 1/2), 1.54 eV for interstitial P (3+), 1.63 eV for Mg on P (3+), 1.29 eV for the P vacancy (2+, spin 1/2), 1.55 eV for Zn on P (2+, spin 1/2), 1.93 eV for P on Zn (2+, spin 1/2), 1.09 eV for the P vacancy (+), 2.28 eV for Mg on P (2+, spin 1/2), 1.33 eV for interstitial P (+), 1.75 eV for P on Mg (+), 1.80 eV for P on Zn (+), 1.98 eV for interstitial Mg (+, spin 1/2), 1.98 eV for Zn on P (+) and 3.08 eV for Mg on P (+). Where a defect costs more at a greater charge, by these energies it never takes that charge with the Fermi level in the gap. Interstitial Zn (2+) has 4 P at 2.24 to 2.57 Å and 1 Zn at 2.34 Å.", "n-type limit: 0.40 eV, counted from the conduction-band bottom into the gap. With the Fermi level there, the Mg vacancy (2−) costs nothing. This is with chemical potentials, counted from the elements at 0 K, of −0.84 eV for Mg, 0.00 eV for Zn and −0.80 eV for P, in equilibrium with elemental Zn, solid Mg₃P₂ from the Materials Project and solid MgZn₂P₂ (structure by analogy). The limit depends on how stable solid MgZn₂P₂ really is, for which only a predicted structure was used.", "In that growth, with the Fermi level at the conduction-band bottom, the formation energies, in the order in which the acceptors would pin it, are −0.79 eV for the Mg vacancy (2−), −0.69 eV for the Zn vacancy (2−), 1.23 eV for Zn on P (3−), 1.24 eV for Zn on P (2−, spin 1/2), 2.41 eV for the P vacancy (3−), 2.43 eV for interstitial P (3−), 2.18 eV for interstitial P (2−, spin 1/2), 2.28 eV for the P vacancy (2−, spin 1/2), 1.42 eV for interstitial P (−), 1.56 eV for Zn on P (−), 2.23 eV for the P vacancy (−) and 3.49 eV for Mg on P (−). Where a defect costs more at a greater charge, by these energies it never takes that charge with the Fermi level in the gap. Around the Mg vacancy (2−), one Zn atom nearby moves 1.2 Å towards the site, and then has 4 P at 2.36 to 2.63 Å, while one other Zn atom moves 1.2 Å towards the site.", "Interstitial P (2+), Mg on P (5+), Mg on P (4+), Zn on P (5+) and Zn on P (4+) are left out, since each doesn't hold that charge here, and takes electrons from the valence band or from distant atoms. Mg on P (3−) and Mg on P (2−) are left out, since each doesn't hold that charge here, and gives electrons to the conduction band or to distant atoms. Whether a defect holds a charge was tested only in PBEsol or r²SCAN, so a state that is left out might be held with the Fermi level between r²SCAN's band edge and HSE06's. The p-type limit lies beyond r²SCAN's own band edge, so such a state could pin the Fermi level sooner. A hole or an electron in a wide orbital that is made of a band's own states is taken to move with that band's edge from r²SCAN to HSE06. The formation energies above include that change, which is 0.02 eV for interstitial Mg (+, spin 1/2), 0.27 eV for P on Zn (2+, spin 1/2), 0.05 eV for the P vacancy (3−), 0.05 eV for the P vacancy (−), 0.02 eV for the P vacancy (2−, spin 1/2) and 0.02 eV for interstitial P (2−, spin 1/2)."]}, "run_times": {"this_property": ["Our DFT code, r²SCAN single point (5 atoms, 144 k-points): 5 s on 4 vCPUs (AMD EPYC).", "Our DFT code, HSE06 single point with band energies (5 atoms, 196 k-points, bands at 3 k-points): 33 s on 16 vCPUs (AMD EPYC).", "Our DFT code, r²SCAN single point with band energies (5 atoms, 243 k-points, bands at 4 k-points): 6 s on 4 vCPUs (AMD EPYC).", "Our DFT code, r²SCAN DFPT Γ-point phonons, permittivity and Born charges with their ground state (5 atoms, 196 k-points, 600-point k-mesh for the density and further k-points of its own for the field's response): 52 s on 4 vCPUs (AMD EPYC 9R45).", "pydefect, finite-size charge corrections, 130 runs: 2 to 4 s each on 4 vCPUs (AMD EPYC), summing to 5.6 min.", "Its runs, timed or not, include those on the perfect crystal, and any on an element, but not those behind its hull of competing phases."]}}